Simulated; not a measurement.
{"step": "CH3N(CH3)CH2CN(CH2)CH3* → CH3N(CH3)CH2CN(CH)CH3* + H*", "face": "CoAl(110)", "about": "Part of a network of reactions for the thermal atomic layer deposition of CoAl on itself. The slab was cut from the crystal at rev-vdW-DF2's lattice (a = 2.839 Å), and is 6.2 Å thick, with its lowest 50% of atoms held and Al and Co outermost. It's the face that NiAl and RhAl have lowest in rev-vdW-DF2, and its surface energy is 5% above that of CoAl's own lowest, (210), at the middle of the film's range of chemical potentials. In rev-vdW-DF2's tests of this slab with Cl, CO and an adatom, a finer k-mesh than the energies' moved an energy of adsorption by up to 0.02 eV (0.8%), a wider cell (where the site was the same) by 0.006 eV (0.3%), and more held layers by 0.04 eV (1.9%), where the percentages are of those energies' mean size. The clean slab has no moment in rev-vdW-DF2, but r²SCAN+rVV10 has a magnetic state that is 41 meV an atom lower, which isn't used.", "method": "Plane-wave PAW DFT in our DFT code. rev-vdW-DF2 made the structures and vibrations, from starts that learned potentials proposed, and r²SCAN+rVV10, optB88-vdW and RPBE are single points on those structures. optB88-vdW is close kin to rev-vdW-DF2, so their agreement shows little, and RPBE has no dispersion, so it binds large fragments too weakly. A star marks what is adsorbed. Each fragment is alone in its cell on a clean face, where a film that grows is crowded and rough. Energies are electronic, with no zero-point energy unless they say so. The slab is Al32Co32, with its lowest 32 atoms held, in a cell of 0.91 nm² by 25 Å, with a dipole correction. Its k-mesh is 2×2 shifted for structures and 3×3 shifted for energies, which are extrapolated from a Gaussian smearing of 0.2 eV. Each energy had a search for lower electronic states. rev-vdW-DF2's also tested for a magnet, and the other methods have spin only where it found one. Wavenumbers are with the slab held still, so by the reduced mass the stretch of a bond to one of its atoms is too low, by up to about half where that atom is much the lighter. Reactants and products are each at their lowest found, and apart, from runs that aren't among those timed here. Atoms count as bonded within 1.22 times the sum of their covalent radii plus 0.1 Å, and hollows of different stacking aren't told apart.", "search": "The learned potential PET-MAD began 18 scans and 40 guesses with the bonds half made, and refined the lowest, which it also tried at 24 other places. Another learned potential climbed from 32 copies of the lowest tops. DFT tried 4 of the lowest paths, and a lower one may exist. Moves between sites and conformers are taken to be faster than the step. One calculator jumped between all these structures, which is the likely cause of any warning on its trajectory's energy.", "known_errors": ["Against 15 barriers of small molecules on Ru, Rh, Ir and NiAl, derived from measurements (three are those of functionals that match molecular beams, one of them RPBE), the mean absolute error was 0.41 eV (46% of the mean size) in rev-vdW-DF2, 0.50 (55%) in r²SCAN+rVV10, 0.35 (39%) in optB88-vdW and 0.16 (18%) in RPBE. On average rev-vdW-DF2 put the 7 from the gas 0.56 eV (77%) too low, the 5 splittings on the surface 0.29 eV (31%) too low and the 3 recombinations 0.28 eV (22%) too high. In rev-vdW-DF2, 29 differences between them of over 0.2 eV (0.87 on average) were 58% off, and 86% had the right sign. So rev-vdW-DF2 missed our pass mark (0.2 eV and 25%, with differences under 50% off and 85% right in sign). RPBE met it. Trends between faces are barely tested. No measured case had a halogen, a precursor or a large ligand, or was on Mo or a silicide.", "A random 162 steps were searched again on PET-MAD alone, about three times as hard and from another seed. In rev-vdW-DF2 its top was over 0.1 eV lower (about 14% of a typical barrier) in 24, and that much higher in 11. Only 10 of the lower ones were converged saddles that lead to the products, and those were at most 0.5 eV lower.", "As a test of the program alone, VASP made r²SCAN+rVV10 single points on the same structures for 1099 steps of smaller fragments without spin. Its barriers differed from our DFT code's by a mean 0.004 eV (0.6% of their mean size), and by at most 0.03."], "outcome": "The top is a saddle that was converged on DFT's forces, with a negative curvature along its mode. DFT relaxations from its two sides gave the structures before and after it. Those could stop at 0.05 eV/Å, so either may be a shelf and no true minimum.", "top_above_the_reactants_eV": {"rev-vdW-DF2": 0.36, "r²SCAN+rVV10": 0.45, "optB88-vdW": 0.38, "RPBE": 0.42, "range": "0.09 eV, 22% of their mean size (0.09 eV without RPBE)"}, "reaction_energy_eV": {"rev-vdW-DF2": -0.44, "r²SCAN+rVV10": -0.46, "optB88-vdW": -0.41, "RPBE": -0.41, "range": "0.05 eV, 12% of their mean size (0.05 eV without RPBE)", "signs": "agree"}, "rates": {"about": "By transition-state theory, at kT/h over the highest in free energy of the top and the two sides, with no tunnelling, diffusion or count of equivalent paths. Where two fragments meet, a constant is per site, and is to be multiplied by both coverages. The adsorbate's atoms vibrate harmonically on a rigid slab, with imaginary modes and those under 50 cm⁻¹ raised to that, which understates the entropy of what is loosely bound.", "°C": [200, 300, 400], "forward": {"rev-vdW-DF2_zero_point_change_to_the_top_eV": -0.14, "rev-vdW-DF2_prefactor_over_the_top_at_300_°C_per_s": "6.8e+12", "log10_rate_constant_per_s": {"rev-vdW-DF2": [10.4, 10.9, 11.3], "r²SCAN+rVV10": [9.5, 10.2, 10.6], "optB88-vdW": [10.2, 10.7, 11.1], "RPBE": [9.8, 10.4, 10.8], "range": [0.9, 0.7, 0.7], "range_without_RPBE": [0.9, 0.7, 0.7]}}, "backward": {"rev-vdW-DF2_zero_point_change_to_the_top_eV": -0.01, "rev-vdW-DF2_prefactor_over_the_top_at_300_°C_per_s": "7.2e+12", "log10_rate_constant_per_s": {"rev-vdW-DF2": [4.3, 5.9, 6.9], "r²SCAN+rVV10": [3.2, 4.9, 6.1], "optB88-vdW": [4.4, 5.9, 7.0], "RPBE": [4.0, 5.6, 6.7], "range": [1.2, 1.0, 0.9], "range_without_RPBE": [1.2, 1.0, 0.9]}}}, "in_rev-vdW-DF2": {"apart": {"CH3N(CH3)CH2CN(CH2)CH3*": "C to 1 Co (×2); N to 1 Co", "CH3N(CH3)CH2CN(CH)CH3*": "C to 1 Co (×2); N to 1 Al", "H*": "H to 2 Co"}, "along_the_path": {"before": {"eV_against_the_top_on_the_structures_mesh": -0.23, "parting_C1–H2_Å": 1.16, "bonded": "C to 1 Al and 1 Co; H to 1 Co; C to 1 Co; N to 1 Al"}, "top": {"eV_against_the_top_on_the_structures_mesh": 0.0, "parting_C1–H2_Å": 1.59, "bonded": "C to 1 Al and 1 Co; H to 1 Co; C to 1 Co; N to 1 Al"}, "after": {"eV_against_the_top_on_the_structures_mesh": -0.15, "parting_C1–H2_Å": 2.21, "bonded": "C to 1 Al and 1 Co; H to 1 Al and 1 Co; C to 1 Co; N to 1 Al"}}, "at_the_top": {"bonds_to_the_slab_Å": {"C1–Co(s)": [1.97], "C1–Al(s)": [2.18], "H2–Co(s)": [1.51], "C9–Co(s)": [1.86], "N13–Al(s)": [2.21]}, "own_bonds_Å": {"C1–N4": 1.42, "N4–C5": 1.47, "N4–C9": 1.36, "C9–C10": 1.52, "C10–N13": 1.49, "N13–C14": 1.48, "N13–C18": 1.48}, "bader_charge_e": -0.97, "bader_charges_e": {"C1": -0.2, "N4": -1.12, "C5": 0.32, "C9": 0.2, "C10": 0.28, "N13": -1.07, "C14": 0.29, "C18": 0.29}, "work_function_eV": {"clean": 5.0, "with_it": 3.08}, "d_band_centre_of_the_bonded_atoms_when_clean_eV": -0.72, "largest_move_of_a_slab_atom_Å": 0.24, "wavenumbers_cm-1": "769i 74 80 111 117 144 173 205 215 266 267 313 329 344 366 404 428 460 475 564 628 675 817 837 846 962 971 1005 1017 1066 1075 1080 1121 1151 1200 1219 1241 1272 1320 1356 1376 1399 1408 1410 1418 1425 1436 1441 1447 1454 1862 2871 2883 2891 2919 2947 2976 2984 2996 3010 3010 3016 3054", "structure_Å": "C1 0.00 0.00 1.62; H2 1.55 -0.22 1.34; H3 0.08 0.88 2.27; N4 -0.37 -1.13 2.39; C5 -0.53 -0.92 3.84; H6 -1.53 -1.24 4.17; H7 -0.42 0.15 4.05; H8 0.24 -1.47 4.41; C9 -0.64 -2.30 1.77; C10 -0.93 -3.49 2.66; H11 -1.91 -3.92 2.36; H12 -0.97 -3.27 3.74; N13 0.08 -4.56 2.44; C14 -0.36 -5.82 3.07; H15 0.35 -6.62 2.82; H16 -1.35 -6.10 2.68; H17 -0.42 -5.71 4.17; C18 1.38 -4.17 3.03; H19 1.69 -3.20 2.64; H20 1.29 -4.11 4.14; H21 2.14 -4.91 2.76; Al(s) -1.47 0.02 0.00; Co(s) 1.01 -0.09 -0.07; Co(s) -0.57 -2.42 -0.09; Al(s) 0.23 -4.70 0.24"}}, "run_times": ["a search for a fragment's poses with the learned potential PET-MAD (85 atoms): 841 s on 16 vCPUs (Intel Xeon).", "a search for a step's saddles with the learned potential PET-MAD (85 atoms): 1,537 s on 16 vCPUs (Intel Xeon).", "rev-vdW-DF2 search for a saddle and its ends in our DFT code, with the learned potential PET-MAD choosing the steps, 2 runs (85 atoms): 311 to 444 s each on 16 vCPUs (AMD EPYC, Intel Xeon).", "rev-vdW-DF2 relaxation of a slab in our DFT code (64 atoms): 17 s on 16 vCPUs (AMD EPYC).", "rev-vdW-DF2 single point on a slab in our DFT code, with a search for lower electronic states, 3 runs (64 to 85 atoms): 11 to 796 s each on 16 vCPUs (AMD EPYC, Intel Xeon).", "r²SCAN+rVV10 single point on a slab in our DFT code, with a search for lower electronic states, 2 runs (64 to 85 atoms): 66 to 234 s each on 16 vCPUs (AMD EPYC, Intel Xeon).", "optB88-vdW single point on a slab in our DFT code, with a search for lower electronic states, 2 runs (64 to 85 atoms): 23 to 33 s each on 16 vCPUs (AMD EPYC).", "RPBE single point on a slab in our DFT code, with a search for lower electronic states, 2 runs (64 to 85 atoms): 18 to 43 s each on 16 vCPUs (AMD EPYC).", "searches for saddles and their ends with a learned potential, and not DFT (85 atoms): 17 s on one shared H100.", "rev-vdW-DF2 force constants of an adsorbate by finite differences in our DFT code, 4 runs (85 atoms): 444 to 804 s each on 16 vCPUs (Intel Xeon)."]}